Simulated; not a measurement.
{"formula": "CuTeSeCl", "space_group": "P2_1/c", "property": "lattice thermal conductivity", "of": {"temperature_K": 600}, "method": {"name": "the phonons' Boltzmann equation with three-phonon, four-phonon and isotope scattering, and wave-like tunnelling between branches, on forces from r²SCAN+rVV10", "program": "The DFT code, phono3py 4.13 and FourPhonon 1.3, with our own scripts for the force constants", "known_error": "In our tests near 300 K, some in PBEsol, crystals that were too anharmonic for this method or had imaginary modes came out at 0.3 to 4 times the measured value."}, "notes": ["Te and Se are ordered here on sites with like surroundings, over which a real sample may mix them at random. The conductivity is the ordered model's. Scattering by disorder is left out, so the disordered alloy's may be several times lower, above all where it mixes unlike masses.", "Wavevectors q are in the reciprocal axes of the conventional cell.", "The values leave out spin–orbit coupling.", "The remaining notes are on the crystal's structure and ground state.", "r²SCAN+rVV10 puts Cu's and Ag's filled d levels too high, so such a compound's gap is typically 0.6 to 1.1 eV too narrow, and can close."], "caution": "Some of these results are doubtful; see the notes after them.", "values": {"conductivity_W_per_m_K": null}, "structure": {"cell": {"a": 7.953, "b": 4.825, "c": 11.711, "beta": 117.33}, "sites": [["Cu", "4e", 0.1786, 0.146, 0.2472], ["Te", "4e", 0.2751, -0.005, 0.6354], ["Se", "4e", 0.4192, 0.695, 0.8485], ["Cl", "4e", 0.0845, 0.1259, 0.8815]], "relaxed_in": "r²SCAN+rVV10", "starting_structure": "a calculated one from the Open Quantum Materials Database"}, "ground_state": {"method": "r²SCAN+rVV10", "program": "dft", "energy_above_hull_meV_per_atom": 0, "magnetic_order": "none"}, "notes_on_the_results": {"notes": ["The conductivity isn't settled, since in displacements as large as thermal motion's at 600 K the cubic forces are 32.4% of the harmonic ones, and we trust force constants of the lattice at rest only up to 30%. Its phonons' widths are on average 7.8% of their frequencies. The fitted force constants give no imaginary phonon.", "The solution itself came to 0.67 W/(m K), as a mean over directions. That and the figures below may be far off, and count as no values. In our tests, crystals that were too anharmonic mostly came out at 0.4 to 0.9 times their measured conductivities, but CuI at 4 times. The force constants were fitted to the forces in 86 randomly displaced supercells, with Born charges found by perturbation theory with r²SCAN.", "By direction, the solution came to 0.89 W/(m K) along a, 0.71 along b and 0.52 along c, and its principal values are 0.43, 0.71 and 0.89. The lowest lies along the normal to a and b. Across weak bonds the value is the least sure: in three layered crystals, other random supercells moved it by 11 to 24%, and the ratio of the best direction to the worst by up to 37%.", "The heat capacity is 1.64 MJ/(m³ K). In displacements as large as classical thermal motion's, the cubic forces are 32% of the harmonic ones. The strongest bonds set that figure, which says little of a loosely held atom. Over all the modes, most of which carry little heat, the phonons' widths are on average 7.8% of their frequencies, and would be 4.1% without four-phonon scattering. Four-phonon collisions make 17% of the scattering of those that carry the heat.", "Half of the heat is carried by phonons below 24 cm⁻¹, and nine tenths below 51, in a spectrum that reaches 248 and whose widest gap runs from 131 to 146. Half is carried by free paths of over 15 nm, in modes that hold 0.70% of the heat capacity. Half is carried by phonons that are faster than 1.5 km/s, and half by those that live longer than 8.6 ps. These medians follow whichever modes still carry the heat, so more scattering can raise them. Those figures are of the mean over directions. In the worst one, half of the heat is carried by modes that hold 0.20% of the heat capacity, and the carriers' velocities have a median component that way of 1.0 km/s, and their lifetimes a median of 14 ps. In the best, those are 0.36%, 1.4 km/s and 7.6 ps.", "By frequency, 36% of the heat is carried below 20 cm⁻¹, and from there, in steps of 10 cm⁻¹, the shares are 29, 16, 9, 3, 1 and 1%, with 5% above 80. By branch, counted from the lowest at each wavevector, the first 6 carry 30, 23, 20, 5, 7 and 3%, and the other 42 together 11%.", "These are the 8 modes with the largest shares of the heat on this mesh of 455 wavevectors, each with its number of equivalent wavevectors, its frequency, speed and lifetime, and their joint share: branch 3 at q = (1/7, 0, −1/5), ×2, 22 cm⁻¹, 3.3 km/s, 18 ps, 3.1%; branch 3 at q = (1/7, 0, 0), ×2, 22 cm⁻¹, 3.3 km/s, 14 ps, 2.5%; branch 3 at q = (0, 0, 1/5), ×2, 16 cm⁻¹, 2.3 km/s, 28 ps, 2.4%; branch 3 at q = (0, 1/13, 0), ×2, 12 cm⁻¹, 2.3 km/s, 31 ps, 2.1%; branch 3 at q = (1/7, 1/13, −1/5), ×4, 28 cm⁻¹, 3.1 km/s, 8.8 ps, 2.1%; branch 1 at q = (1/7, 1/13, −1/5), ×4, 12 cm⁻¹, 1.7 km/s, 26 ps, 2.0%; branch 1 at q = (1/7, 0, −1/5), ×2, 10 cm⁻¹, 1.6 km/s, 46 ps, 1.8%; branch 2 at q = (0, 1/13, 1/5), ×4, 14 cm⁻¹, 1.9 km/s, 20 ps, 1.8%. The modes nearest Γ also stand for the longer waves that the mesh misses, so their shares, and those of the lowest frequencies, depend on the mesh. The four-phonon rates are sampled at random, so the lifetime and share of a mode that is scattered mostly that way can be far off.", "It would be 19% higher without four-phonon scattering, the same with one isotope of each element, and the same by relaxation times, which treat every collision as resisting the flow. Tunnelling between modes gives 17% of it, or 0.11 W/(m K), which is left out of the shares of the heat above. Our own correction for the longest sound waves, which phono3py's mesh samples poorly, gives 13% of the conductivity. In grains of 100 nm, whose walls scatter every phonon, it is 0.56 W/(m K), or 84% as much. That includes 0.11 W/(m K) of tunnelling, which was calculated again with the walls' scattering added to the modes' widths. Of the heat in those grains, tunnelling aside, half is carried below 28 cm⁻¹ and nine tenths below 56, and the lowest three branches carry 68%. With tunnelling, the conductivity within such a grain is 0.74 W/(m K) along a, 0.61 along b and 0.42 along c. Tunnelling isn't calculated again for the mean values without four-phonon scattering and with one isotope of each element, but is held at 0.11 W/(m K).", "By the fitted force constants, the lowest optical mode at Γ is 27 cm⁻¹, moving the atoms mostly along a, with 42% of its kinetic energy on Te, 25% on Se, 23% on Cu and 11% on Cl; and the lowest mode of the waves that double the cell, at q = (0, 0, 1/2), is 17 cm⁻¹, with 41% of its kinetic energy on Te, 26% on Se, 23% on Cu and 10% on Cl. Under 40 cm⁻¹ the fit can be off by tens of cm⁻¹, and can hide a weak instability. A mode can be low because its atoms are heavy, so these shares needn't show which atom is held most loosely.", "At 600 K its phonons are strongly damped. Heat then also shifts their frequencies, which is left out, and can change the value by a third or more.", "A separate calculation of its harmonic spectrum, by frozen waves, found no imaginary mode at its own wavevectors."]}, "run_times": {"this_property": ["Drawing of randomly displaced supercells: 1 s on 4 vCPUs (AMD EPYC).", "r²SCAN+rVV10 single point, 90 runs: from 11 s (48 atoms, 2×2×2 k-mesh) to 82 s (80 atoms, 9 k-points) on 16 vCPUs, summing to 37 min.", "r²SCAN DFPT permittivity and Born charges with their ground state (16 atoms, 60 k-points, further k-points of its own for the field's response): 3.0 min on 16 vCPUs (Intel Xeon).", "phono3py and FourPhonon, phonon Boltzmann transport with three-phonon scattering and randomly sampled four-phonon processes, after a fit of force constants to given forces (16 atoms, 455 three-phonon q-points): 6.5 min on 16 vCPUs (AMD EPYC).", "Together these used 12 vCPU-hours."]}}